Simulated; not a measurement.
{"fragment": "CH3NH2", "formula": "CH5N", "face": "tetragonal MoSi₂(112)", "about": "Part of a network of reactions for the thermal atomic layer deposition of MoSi2 on itself. The slab was cut from the crystal at rev-vdW-DF2's lattice (a = 3.215, c = 7.867 Å), and is 8.3 Å thick, with its lowest 57% of atoms held and Si outermost. In rev-vdW-DF2 it had the lowest surface energy of 19 endings of 9 low-index faces that aren't polar, each in its smallest cell, at chemical potentials midway between those of the film's equilibria with its two neighbouring solids. In rev-vdW-DF2's tests of this slab with Cl, CO and an adatom, a finer k-mesh than the energies' moved an energy of adsorption by up to 0.02 eV (1.8%), a wider cell (where the site was the same) by 0.03 eV (2.3%), and more held layers by 0.09 eV (7.4%), where the percentages are of those energies' mean size. Its outer atoms shift off their symmetric places, in patterns that lie within 0.02 eV a cell of one another. The film is taken to be this form of the crystal, though it may grow in another, or be amorphous.", "method": "Plane-wave PAW DFT. rev-vdW-DF2 made the structures and vibrations, from starts that learned potentials proposed, and r²SCAN+rVV10, optB88-vdW and RPBE are single points on those structures. optB88-vdW is close kin to rev-vdW-DF2, so their agreement shows little, and RPBE has no dispersion, so it binds large fragments too weakly. A star marks what is adsorbed. Each fragment is alone in its cell on a clean face, where a film that grows is crowded and rough. Energies are electronic, with no zero-point energy unless they say so. The slab is Mo24Si60, with its lowest 48 atoms held, in a cell of 1.24 nm² by 25 Å, with a dipole correction. Its k-mesh is 2×2 shifted for structures and 3×3 for energies, which are extrapolated from a Gaussian smearing of 0.2 eV. Each energy had a search for lower electronic states. rev-vdW-DF2's also tested for a magnet, and the other methods have spin only where it found one. Free molecules and solids were relaxed in rev-vdW-DF2 too, in cells and meshes of their own, and each method has one cutoff for them and the slab. Atoms count as bonded within 1.22 times the sum of their covalent radii plus 0.1 Å, and hollows of different stacking aren't told apart. Wavenumbers are with the slab held still, so by the reduced mass the stretch of a bond to one of its atoms is too low, by up to about half where that atom is much the lighter.", "search": "The learned potential PET-MAD relaxed 40 starts, which were made by docking it at random sites. It then tried 16 changes to the lowest. Another learned potential relaxed 96 more starts. DFT relaxed 5 of the proposed structures.", "known_errors": ["Against 9 binding energies of H, O and small molecules on Ru, Rh and Ir, derived from measurements, the mean absolute error was 0.33 eV (29% of the mean size) in rev-vdW-DF2, 0.49 (43%) in r²SCAN+rVV10, 0.33 (29%) in optB88-vdW and 0.29 (25%) in RPBE. In rev-vdW-DF2, all of them were too strong. RPBE's error is mostly that of NH₃ and two alkanes, which it binds too weakly or not at all. In rev-vdW-DF2, 7 differences between them of over 0.2 eV (0.61 on average) were 25% off, and 100% had the right sign. So rev-vdW-DF2 missed our pass mark (0.2 eV and 25%, with differences under 50% off and 85% right in sign). Trends between faces are barely tested. No measured case had a halogen, a precursor or a large ligand, or was on Mo or a compound.", "A random 75 early fragments were searched again, about three times as hard and from another seed. In rev-vdW-DF2 that found a state over 0.1 eV lower (3% of a mean formation energy) in 6 of them, by at most 0.8 eV. The larger ones among them had had about 50 to 65 starts on PET-MAD, where later ones have 112."], "adsorption_energy_eV": {"reaction": "CH3NH2(g) → CH3NH2*", "rev-vdW-DF2": -1.25, "r²SCAN+rVV10": -1.41, "optB88-vdW": -1.24, "RPBE": -0.73, "range": "0.68 eV, 59% of their mean size (0.17 eV without RPBE)", "signs": "agree"}, "formation_energy_eV": {"reaction": "CH4(g) + NH3(g) → CH3NH2* + H2(g)", "rev-vdW-DF2": -0.21, "r²SCAN+rVV10": -0.26, "optB88-vdW": -0.21, "RPBE": 0.43, "range": "0.69 eV, 249% of their mean size (0.05 eV without RPBE)", "signs": "differ, but only by RPBE's"}, "desorption": {"about": "Whole, by detailed balance with an ideal gas, assuming that every collision sticks with no barrier, on 15 sites a nm². It may react sooner. The adsorbate's atoms vibrate harmonically on a rigid slab, with imaginary modes and those under 50 cm⁻¹ raised to that, which understates the entropy of what is loosely bound.", "°C": [200, 300, 400], "rev-vdW-DF2_zero_point_change_on_adsorbing_eV": 0.09, "free_energy_of_adsorption_at_10_Pa_eV": {"rev-vdW-DF2": [0.01, 0.25, 0.49], "r²SCAN+rVV10": [-0.14, 0.1, 0.34], "optB88-vdW": [0.02, 0.26, 0.5], "RPBE": [0.53, 0.78, 1.02]}, "log10_rate_constant_per_s": {"rev-vdW-DF2": [4.3, 6.3, 7.8], "r²SCAN+rVV10": [2.6, 5.0, 6.6], "optB88-vdW": [4.4, 6.4, 7.9], "RPBE": [9.8, 11.0, 11.7], "range": [7.2, 6.0, 5.1], "range_without_RPBE": [1.8, 1.4, 1.3]}}, "in_rev-vdW-DF2": {"bonded": "N to 1 Si", "bonds_to_the_slab_Å": {"N5–Si(s)": [1.99]}, "own_bonds_Å": {"C1–H2": 1.1, "C1–H3": 1.1, "C1–H4": 1.1, "C1–N5": 1.49, "N5–H6": 1.03, "N5–H7": 1.03}, "bader_charge_e": 0.01, "bader_charges_e": {"C1": 0.28, "H2": 0.02, "H3": 0.05, "H4": 0.05, "N5": -1.18, "H6": 0.39, "H7": 0.39}, "work_function_eV": {"clean": 4.58, "with_it": 3.51}, "largest_move_of_a_slab_atom_Å": 0.04, "wavenumbers_cm-1": "56 67 101 208 210 362 659 970 975 1010 1199 1278 1401 1444 1446 1565 2954 3038 3041 3300 3370", "poses_and_their_eV_above_it_on_the_structures_mesh": [["N to 1 Si", 0.0], ["N to 1 Si", 0.03]], "structure_Å": "C1 0.00 0.00 2.70; H2 -0.15 0.04 3.79; H3 0.50 -0.94 2.42; H4 0.62 0.84 2.38; N5 -1.30 0.08 1.98; H6 -1.91 -0.71 2.21; H7 -1.80 0.94 2.22; Si(s) -1.11 0.09 -0.01"}, "run_times": ["a search for a fragment's poses with the learned potential PET-MAD (91 atoms): 268 s on 16 vCPUs (AMD EPYC).", "relaxations with a learned potential, and not DFT (91 atoms): 19 s on one shared H100.", "rev-vdW-DF2 relaxation of a slab, 6 runs (84 to 91 atoms): 23 to 338 s each on 16 vCPUs (AMD EPYC, Intel Xeon).", "rev-vdW-DF2 single point on a slab, with a search for lower electronic states, 3 runs (84 to 91 atoms): 16 to 300 s each on 16 vCPUs (AMD EPYC).", "r²SCAN+rVV10 single point on a slab, with a search for lower electronic states, 2 runs (84 to 91 atoms): 92 to 156 s each on 16 vCPUs (AMD EPYC).", "optB88-vdW single point on a slab, with a search for lower electronic states, 2 runs (84 to 91 atoms): 29 to 53 s each on 16 vCPUs (AMD EPYC).", "RPBE single point on a slab, with a search for lower electronic states, 2 runs (84 to 91 atoms): 41 to 55 s each on 16 vCPUs (AMD EPYC).", "rev-vdW-DF2 force constants of an adsorbate by finite differences in the DFT code, 2 runs (91 atoms): 234 to 345 s each on 16 vCPUs (AMD EPYC)."]}